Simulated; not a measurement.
{"material": "amorphous In₆₃Zn₃₇ oxide", "family": "amorphous oxide semiconductors", "design": {"base": "In", "second": "Zn", "second_percent": 37, "third": null, "third_percent": 0, "fourth": null, "fourth_percent": 0}, "nominal_atomic_percent": {"In": 27.21, "O": 56.8, "Zn": 15.98}, "method": "One cell of this glass, which learned potentials quenched from the melt and DFT then relaxed. One cell's values scatter about the glass's. Springs kept the hot anions from pairing. So fast a quench leaves more disorder than a real glass has, and the composition may really crystallise or unmix. VASP then calculated the cells in r²SCAN+rVV10 at one k-point, without spin. A cell counts as relaxed if no force is over 0.15 eV/Å. A learned potential proposes how the ions follow a strain or a field, and directions in which it slides are pinned. That can leave one cell's modulus a fifth too high. The moduli are Voigt's averages, an upper bound. Neighbours are counted within 1.32 times the cation's usual distance to its three nearest anions, and their means are over the cations. The mean bond length averages each kind of bond's median. The formation energy is from the elements' crystals and molecules, whose runs had their own cutoff and k-meshes, with no correction. The electrons' responses are plain r²SCAN's. ε∞ is from our DFT code, by perturbation theory on a 3×3×3 mesh, with the cells as VASP had relaxed them. The ions' part of κ is VASP's, with Born charges from a finite field at one k-point. The spectrum is VASP's, of independent electrons on a 3×3×3 mesh, with the empty bands raised by HSE06's shift. Tauc's line is fitted where α is 30,000 to 200,000 per cm, and no gap is given where it ends well below the cells' lowest transitions. The index is at 633 nm, from our DFT code's ε∞, with that spectrum's dispersion.", "check_against_measurements": {"summary": "Against measurements on dense films and bulk glasses of oxides and oxynitrides, this method's mean error, and its root-mean-square error in a change, were: density 1% low and 5% (45 cases); Young's modulus 18% low and 21% (29 cases); index 1% high and 3% (34 cases); dielectric constant κ 3% low and 37% (76 cases); Tauc gap 13% low and 23% (31 cases, and 1 with no value). Over amorphous materials of all sorts, they were 1% high and 2% for 50 bond lengths, and 1% high and 13% for 53 coordination numbers. No formation energy or thermal conductivity was compared. Those cases had ε∞ from VASP's finite field at one k-point, so the index and κ with our DFT code's ε∞ haven't been compared with measurements.", "properties": {"density": {"bar": "met", "least_change_taken_as_resolved": "12%"}, "Young's modulus": {"bar": "missed, with an error in a change of 21% (23% among films), against a bar of 11% and 64% for predicting no change", "least_change_taken_as_resolved": "26%"}, "refractive index": {"bar": "missed, with an error in a change of 4.1% among films, against a bar of 3.5% and 19% for predicting no change", "least_change_taken_as_resolved": "7%"}, "dielectric constant κ": {"bar": "missed, with an error in a change of 37% (45% among films), against a bar of 15% and 90% for predicting no change", "least_change_taken_as_resolved": "57%"}, "mean bond length": {"bar": "missed, with an error in a change of 2.7% among films, against a bar of 2% and 22% for predicting no change", "least_change_taken_as_resolved": "4%"}, "mean coordination number": {"bar": "missed, with an error in a change of 13% (15% among films), against a bar of 10% and 69% for predicting no change", "least_change_taken_as_resolved": "17%"}}}, "atoms_in_the_cell": {"In": 28, "O": 58, "Zn": 16}, "density_g_per_cm3": 6.709, "youngs_modulus_gpa": 109.186, "mean_coordination": 5.273, "mean_bond_length_angstrom": 2.122, "formation_energy_ev_per_atom": -1.719, "static_dielectric_constant": 15.047, "refractive_index": 2.228, "bulk_modulus_gpa": 130.193, "shear_modulus_gpa": 40.135, "electronic_dielectric_constant": 4.609, "hse06_gap_between_levels_at_gamma_ev": 1.958, "failures": [], "structure_from_the_learned_potential": {"cubic_cell_side_angstrom": 10.894, "positions_angstrom": {"In": [[4.354, 8.14, 5.716], [9.039, 0.363, 5.167], [1.235, 7.592, 7.962], [9.41, 5.068, 10.258], [6.833, 2.466, 9.881], [2.972, 4.493, 6.539], [2.769, 9.851, 2.568], [10.004, 10.168, 8.028], [4.268, 8.019, 9.05], [6.462, 5.598, 7.481], [9.803, 6.252, 2.396], [9.724, 1.931, 1.35], [3.024, 1.76, 4.359], [3.538, 10.787, 7.52], [1.382, 7.368, 0.53], [8.816, 2.535, 7.471], [7.082, 7.399, 10.797], [10.662, 3.486, 4.17], [1.913, 6.651, 4.411], [6.655, 9.542, 7.584], [7.693, 10.427, 10.603], [3.555, 2.253, 9.615], [5.001, 4.477, 4.016], [3.887, 5.169, 10.035], [4.841, 2.143, 1.662], [1.84, 4.522, 1.772], [9.049, 9.372, 2.622], [5.913, 9.888, 2.948]], "O": [[6.158, 0.844, 0.42], [1.587, 3.098, 5.211], [6.292, 3.083, 2.862], [9.349, 10.773, 0.998], [2.391, 3.825, 10.646], [3.601, 9.934, 9.497], [6.183, 9.189, 9.624], [5.868, 5.803, 2.558], [0.603, 9.379, 9.262], [8.268, 5.977, 0.927], [5.105, 3.412, 10.689], [4.394, 3.034, 5.563], [10.279, 1.047, 6.876], [0.094, 8.782, 6.631], [4.947, 1.475, 8.283], [6.53, 5.268, 5.35], [4.42, 5.033, 8.033], [8.296, 3.229, 0.463], [3.029, 8.52, 7.293], [1.686, 0.59, 3.163], [8.876, 8.929, 9.481], [9.97, 3.56, 8.951], [4.464, 9.095, 1.576], [10.377, 8.088, 1.489], [10.255, 9.787, 4.317], [1.667, 9.449, 0.83], [7.621, 10.787, 3.57], [9.392, 1.858, 3.569], [2.069, 1.11, 8.627], [5.528, 8.191, 4.051], [10.583, 6.321, 8.774], [5.141, 10.138, 6.335], [5.044, 6.79, 10.698], [3.456, 3.417, 2.779], [4.472, 0.553, 3.169], [8.661, 7.546, 3.755], [0.597, 5.444, 3.483], [2.715, 6.492, 1.968], [0.205, 5.558, 0.694], [3.34, 1.105, 0.524], [8.061, 0.913, 8.979], [2.274, 0.413, 5.915], [3.767, 5.944, 5.054], [6.993, 3.522, 7.996], [0.431, 1.414, 10.826], [0.487, 3.0, 2.172], [1.393, 6.046, 6.428], [8.495, 6.743, 6.532], [9.775, 3.94, 6.11], [7.516, 1.798, 5.833], [7.287, 8.954, 1.34], [5.66, 7.591, 7.419], [2.503, 6.897, 9.664], [7.663, 6.101, 9.221], [2.468, 8.654, 4.337], [8.42, 9.751, 6.61], [8.845, 4.652, 3.427], [1.627, 3.601, 7.904]], "Zn": [[1.217, 1.902, 6.854], [1.624, 1.483, 1.478], [4.598, 7.09, 1.825], [7.423, 1.995, 3.859], [6.864, 6.815, 3.978], [10.479, 9.44, 0.045], [1.828, 10.677, 10.114], [5.814, 2.333, 6.748], [9.38, 8.2, 5.54], [1.111, 9.871, 5.244], [4.723, 10.398, 0.059], [8.974, 7.289, 8.301], [0.799, 2.858, 9.583], [8.503, 5.186, 5.314], [7.4, 4.475, 1.948], [0.059, 4.838, 7.445]]}}, "structure_relaxed_by_dft": {"cubic_cell_side_angstrom": 10.87, "positions_angstrom": {"In": [[4.351, 8.114, 5.697], [9.025, 0.357, 5.151], [1.233, 7.574, 7.947], [9.374, 5.052, 10.233], [6.79, 2.452, 9.839], [2.97, 4.491, 6.522], [2.758, 9.826, 2.558], [9.99, 10.15, 8.008], [4.264, 7.988, 9.022], [6.458, 5.594, 7.457], [9.78, 6.231, 2.395], [9.688, 1.93, 1.348], [3.015, 1.759, 4.349], [3.529, 10.757, 7.498], [1.363, 7.343, 0.51], [8.795, 2.525, 7.452], [7.052, 7.373, 10.791], [10.638, 3.471, 4.162], [1.894, 6.648, 4.409], [6.647, 9.543, 7.568], [7.68, 10.402, 10.581], [3.528, 2.256, 9.58], [4.99, 4.469, 4.005], [3.868, 5.156, 10.017], [4.826, 2.135, 1.655], [1.83, 4.513, 1.775], [9.023, 9.343, 2.622], [5.894, 9.874, 2.943]], "O": [[6.153, 0.846, 0.424], [1.586, 3.099, 5.201], [6.266, 3.076, 2.854], [9.322, 10.75, 1.008], [2.371, 3.814, 10.633], [3.6, 9.902, 9.463], [6.172, 9.172, 9.609], [5.85, 5.787, 2.54], [0.609, 9.345, 9.24], [8.248, 5.968, 0.932], [5.082, 3.41, 10.67], [4.38, 3.031, 5.556], [10.265, 1.045, 6.861], [0.098, 8.761, 6.613], [4.957, 1.474, 8.286], [6.511, 5.253, 5.331], [4.414, 5.049, 8.015], [8.266, 3.22, 0.443], [3.021, 8.498, 7.267], [1.674, 0.583, 3.163], [8.858, 8.929, 9.449], [9.949, 3.552, 8.921], [4.455, 9.08, 1.572], [10.35, 8.067, 1.49], [10.242, 9.762, 4.295], [1.659, 9.421, 0.827], [7.606, 10.761, 3.565], [9.374, 1.844, 3.563], [2.061, 1.096, 8.595], [5.528, 8.172, 4.039], [10.561, 6.31, 8.773], [5.131, 10.124, 6.311], [5.024, 6.773, 10.678], [3.445, 3.414, 2.775], [4.466, 0.567, 3.169], [8.651, 7.521, 3.758], [0.588, 5.43, 3.488], [2.695, 6.483, 1.96], [0.194, 5.53, 0.692], [3.33, 1.096, 0.512], [8.046, 0.905, 8.942], [2.278, 0.418, 5.895], [3.757, 5.938, 5.036], [6.982, 3.526, 7.978], [0.41, 1.398, 10.797], [0.48, 2.99, 2.166], [1.389, 6.035, 6.418], [8.472, 6.709, 6.525], [9.761, 3.92, 6.1], [7.501, 1.784, 5.826], [7.266, 8.932, 1.349], [5.663, 7.585, 7.395], [2.494, 6.874, 9.637], [7.641, 6.093, 9.207], [2.474, 8.638, 4.325], [8.408, 9.719, 6.587], [8.824, 4.623, 3.413], [1.66, 3.6, 7.908]], "Zn": [[1.218, 1.903, 6.847], [1.614, 1.475, 1.47], [4.576, 7.081, 1.829], [7.406, 1.999, 3.85], [6.858, 6.793, 3.956], [10.477, 9.444, 0.06], [1.835, 10.645, 10.095], [5.801, 2.33, 6.729], [9.371, 8.167, 5.531], [1.113, 9.862, 5.222], [4.723, 10.364, 0.047], [8.956, 7.285, 8.287], [0.785, 2.861, 9.577], [8.483, 5.157, 5.301], [7.371, 4.458, 1.924], [0.062, 4.826, 7.439]]}}, "run_times": ["melt and quench on the learned potential PET-MAD-S 1.6 (97 atoms): 5,410 s on 16 vCPUs (Intel Xeon).", "r²SCAN response to a field in our DFT code, 4 runs (97 to 102 atoms): 27 to 31 s each on one H100."]}